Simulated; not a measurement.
{"film": "NiSi", "face": "NiSi(111)", "precursor": "NiCp2", "co_reactants": ["Si3H8"], "abbreviations": {"CpH": "cyclopentadiene, C5H6", "Cp": "cyclopentadienyl, C5H5"}, "about": "A calculated cycle of thermal atomic layer deposition (ALD), in growth on one face of the film itself, so it says nothing of nucleation on another material. Its values are calculated, and use a measurement only where they say so. The precursor and the process may never have been tried, and volatility wasn't calculated. * marks an adsorbed species, (g) a gas and (s) a solid. Formulas show which atoms are joined, and no multiple bonds.", "caveat": "In rev-vdW-DF2's tests of this slab with Cl, CO and an adatom, a finer k-mesh than the energies' moved an energy of adsorption by up to 0.01 eV (0.8%), a wider cell (where the site was the same) by 0.009 eV (0.7%), and more held layers by 0.03 eV (2.3%), where the percentages are of those energies' mean size.", "series": ["Thermal ALD on NiSi(111) with Si3H8, in which the metal's precursor changes", "Thermal ALD on NiSi(111) from NiCp2, in which the co-reactant changes", "Thermal ALD from NiCp2 and Si3H8, in which the film or its face changes"], "conditions": "NiCp2 at 10 Pa for 2 s, then Si3H8 at 100 Pa for 10 s, each followed by 5 s in vacuum.", "method": {"slab": "The slab was cut from the crystal at rev-vdW-DF2's lattice (a = 5.156, b = 3.364, c = 5.600 Å), and is 8.2 Å thick, with its lowest 57% of atoms held and Ni and Si outermost. In rev-vdW-DF2 it had the lowest surface energy, by only 1 to 3%, of 39 endings of 9 low-index faces that aren't polar, each in its smallest cell, at chemical potentials midway between those of the film's equilibria with its two neighbouring solids.", "dft": "Plane-wave PAW DFT in our DFT code. Each adsorbed fragment and each step was calculated alone on a slab about 11 to 14 Å wide. Learned potentials proposed poses and paths, and rev-vdW-DF2 gave the structures and the adsorbates' harmonic vibrations. r²SCAN+rVV10, optB88-vdW and RPBE are single points on those. optB88-vdW is close kin to rev-vdW-DF2, so their agreement shows little. RPBE has no dispersion, and can leave a molecule unbound on those structures, which acts as a false barrier to its landing, so its kinetics means little for bulky precursors.", "network": "The steps were listed by rule: the loss of each ligand, the scissions of small fragments, chosen transfers of H and of ligands, and the ways to volatile products. A step outside that list may be faster. A metal complex or silane that any of our cycles doses is taken only in the pose in which it lands, even where a step makes it on the face. Some have a form that is lower by 0.2 to about 2 eV, so such a step can be far too slow. A larger ligand breaks down only by the one or two routes that a rough search with the learned potential PET-MAD found easiest, and takes H in one order. That choice matters: for one Ru precursor, adding other cycles' carbon fragments cut the growth 7 to 600 times, and the precursor's own deposition thousands of times.", "rates": "Harmonic transition-state theory, on the adsorbates' own modes less a saddle's lowest, with those under 50 cm⁻¹ raised to that, and ideal gases with their full entropy. There's no tunnelling, and equivalent paths count once. Diffusion and a molecule's landing in its adsorbed state are assumed to have no barrier. An atom joins or leaves a solid, with no barrier, as a bare adatom. On a flat face a lone one usually lies well above the solid, so the last ligand may leave more easily at a real step or island. A metal atom can also do so with one of the face's O, as at a kink, and in a further run with one halogen. Either can give etching, which may or may not be real. Where DFT's layers of a compound film's own elements, or of Al or Zn, gather into islands, atoms also pass straight between those and the solids, which can speed etching as well as growth, though a step's values are a lone adatom's. Other atoms first have to leave theirs.", "simulation": "Our own mean-field rate equations, with 15 sites a nm² and nothing fitted to measurements, ran from the clean face for up to 100 cycles. Residues can go on building up for thousands, so even a growth that isn't marked as still changing may later fall, or stop. By-products never return, one with a metal, Si or B but no C or H leaves no faster than its vapour pressure in that functional allows (where it isn't also a reactant, and the calculated solids and 100 Pa of O2 can make it up; RPBE's is often many powers of ten above the others', and can give false etching), and the face keeps its structure. In a cycle, residues stay on top and block the face, and a solid that their chemical potentials favour is only noted. The precursor was also run by itself, on the steps that all its cycles on this face share, and once more with its metal's carbides, nitrides, oxides and phosphides free to grow and one atomic layer of the film within reach. Any carbon of its own can also become graphite, with no barrier, in a third such run, and in no other. In those three its own O, and its N except on a nitride, are crowded as its other fragments are. No other solid has a surface of its own, so the model can miss the growth of an oxide that ends a real window. The cycles ended sooner only where they repeated exactly, or were very slow to integrate. Any others are marked as still changing if their deposit varied by over 5% plus 0.005 atoms a nm² in the last 30, unless they swing. A swing's mean can depend on the time steps. The metal and each calculated compound of the film's two elements can grow, with no barrier to nucleation or to mixing, though a bare metal atom reaches a compound only through its pure solid, and one atomic layer of the earlier film can react in each cycle, or in the whole of a reactant's run by itself. Many windows rest on that depth. Si or B that nothing takes up stays adsorbed, so its dose limits itself by assumption. Bare foreign adatoms that are under 1e-20 a site name no solid, unless the face also holds islands of them, or bare carbon chains.", "crowding": "A fragment's binding weakens as in DFT's layers of it, or of one with the same two or more atoms other than H, and steeply beyond the densest, which a small cell can make too sharp for a large ligand. Any other, and NH3, is raised by the layer's spreading pressure times its van der Waals footprint, and if it's volatile by at most its binding. Any attraction in DFT's layers is left out, unless single atoms gather into islands. A gas with a calculated vapour pressure counts as volatile above 1e-4 Pa, a sharp switch that can itself start or stop the growth. Only this cycle's own layers lend their curves, so another cycle on this face may crowd the same fragment differently. A molecule that may lie on top of the layer takes almost no room, so one that evaporates slowly can pile up past a layer. A metal complex's saddle is raised as its reactants are, and any other by the mean of its two sides. There are no hydrogen bonds between unlike species, so NH3 and H2O are hindered too much. In 5678 of our rev-vdW-DF2 calculations of a fragment or a saddle in a layer of another, made after this rule was chosen, the mean rise was 0.52 eV, and 0.80 eV by this rule, whose mean error was 0.50 eV (77% of the rises' mean size). 40% of those layers were of O, CO, Cl or F, and 75% on pure metals. A full layer can jam, since a step's products need their whole size in it, which can give a false lack of growth. Growth can be very sensitive to those sizes: making one residue 7% smaller cut one cycle's a hundredfold, and giving fragments that differ only in H their own sizes, in place of one, moved some onsets by over 200 K, in several functionals alike. The model also assumes that H crowds only H, that bare metal atoms crowd only each other, that a co-reactant's own O, N, halogen, Si, B, Al or Zn species crowd only each other (but for O beside a halide or oxide precursor), and that all the rest crowd each other. In DFT's layers those groups do crowd each other. The assumption stands in for a real layer's defects and for reactions on top of it, so the groups' amounts can add up to more than a real face holds. One further run has a single group. Where a layer was calculated in two cells, and its lone fragment binds more strongly in the wider one than in the narrower, that gain is left out, as is any smaller repulsion."}, "checks_against_measurements": ["This model missed our pass mark against published processes (70% of each outcome right, and temperatures within 50 K, better than guessing their median and 75% in order). So did an earlier version, whose cases guided its changes. It ran at its own doses, on flat faces, and is fitted to no case, but wasn't built blind to any. Growth counted, self-limited or not, at any temperature that the paper tried, unless one foreign solid stayed favoured. The figures are rev-vdW-DF2's. Its new cases are too few for a pass. Of 6 processes that grew the metal, it grew it in 3, but all of those are just old cases with one more dose. In 6 that grew an oxide or a nitride, it grew no metal, but nothing else either. For 7 precursors, its temperatures of decomposition were a mean 219 K from the published ones (42% of the absolute temperature; +162 K with its sign), or 120 K (23%; +40 K) if their carbon can become graphite, against 85 K for guessing their median. Many of the published ones are only upper bounds, and one is disputed. On the old cases, which are no test of the changes, it grew the metal in 19 of the 24 that did (RPBE in 4, and rev-vdW-DF2 in 2 if every adsorbate crowds every other), and wrongly in 3 of the 11 that didn't. It was off by 78 K (16%; +58 K) in 18 lowest reported temperatures of growth, against 47 K for guessing, and by 267 K (50%; +255 K) in 8 of decomposition, or 126 K (24%; +37 K) with graphite, against 86 K. Temperatures outside 50 to 650 °C count as those ends, and without graphite 9 of the 15 precursors didn't decompose below 650 °C. Most of the processes that grew the metal burn the ligands of Ru, Rh or Ir, and none confirms the model's growth from a chloride, or of a silicide or an aluminide.", "Against the tabulated enthalpies of 26 whole reactions of 12 precursors (halides, carbonyls and RuO₄), for each molecule of precursor, the mean absolute error was 1.57 eV (47% of the mean size) in rev-vdW-DF2, 1.59 (47%) in r²SCAN+rVV10, 1.94 (57%) in optB88-vdW and 1.76 (52%) in RPBE. Every one was too far uphill in every method, so the methods' spread doesn't show this error. VASP repeated three of them in all but RPBE, and was a further 0.05 to 0.36 eV uphill (2% to 13% of the error). In rev-vdW-DF2, 93 differences between them of over 0.3 eV (5.1 on average) were 15% off, and 95% had the right sign. So rev-vdW-DF2 missed our pass mark (0.5 eV and 15%). For 3 that burn two precursors' ligands, the mean absolute error was 5.53 eV (8.9% of the mean size) in rev-vdW-DF2, 4.46 (7.1%) in r²SCAN+rVV10, 5.67 (9.1%) in optB88-vdW and 4.88 (7.8%) in RPBE. So rev-vdW-DF2 missed our pass mark (the same).", "Against 15 barriers of small molecules on Ru, Rh, Ir and NiAl, derived from measurements (three are those of functionals that match molecular beams, one of them RPBE), the mean absolute error was 0.41 eV (46% of the mean size) in rev-vdW-DF2, 0.50 (55%) in r²SCAN+rVV10, 0.35 (39%) in optB88-vdW and 0.16 (18%) in RPBE. On average rev-vdW-DF2 put the 7 from the gas 0.56 eV (77%) too low, the 5 splittings on the surface 0.29 eV (31%) too low and the 3 recombinations 0.28 eV (22%) too high. In rev-vdW-DF2, 29 differences between them of over 0.2 eV (0.87 on average) were 58% off, and 86% had the right sign. So rev-vdW-DF2 missed our pass mark (0.2 eV and 25%, with differences under 50% off and 85% right in sign). RPBE met it. Trends between faces are barely tested. No measured case had a halogen, a precursor or a large ligand, or was on Mo or a silicide.", "Against 9 binding energies of H, O and small molecules on Ru, Rh and Ir, derived from measurements, the mean absolute error was 0.33 eV (29% of the mean size) in rev-vdW-DF2, 0.49 (43%) in r²SCAN+rVV10, 0.33 (29%) in optB88-vdW and 0.29 (25%) in RPBE. In rev-vdW-DF2, all of them were too strong. RPBE's error is mostly that of NH₃ and two alkanes, which it binds too weakly or not at all. In rev-vdW-DF2, 7 differences between them of over 0.2 eV (0.61 on average) were 25% off, and 100% had the right sign. So rev-vdW-DF2 missed our pass mark (0.2 eV and 25%, with differences under 50% off and 85% right in sign). Trends between faces are barely tested. No measured case had a halogen, a precursor or a large ligand, or was on Mo or a compound."], "this_network": {"fragments": 53, "steps": {"with a saddle": 70, "with no saddle on their lowest proposed path": 2}, "layers": 12}, "how_steps_are_given": "Each functional's list is the reaction energy and the barrier (electronic, in eV), and log10 of the rate constant per second at 200, 300 and 400 °C. All are for the bare face, and count from reactants that lie apart, so crowding changes them. A rate is the constant times each reactant's coverage, and a landing's is for one site at its dose's pressure. The bonds and the prefactor are rev-vdW-DF2's, and the prefactor goes with the electronic barrier at 300 °C. The lists of fastest steps rank only scissions, chosen transfers and desorption, and not additions or most other reverse steps, which may be faster.", "cycle": {"simulation": "rev-vdW-DF2's at 400 °C", "outcome": "no growth of NiSi, with solid C favoured", "route": "A closed route for one unit of film, which doesn't run at any useful rate. It's pieced together from the commonest steps in any of that simulation's cycles, with a preference for taking up a co-reactant and for ordinary by-products.", "net": {"reaction": "NiCp2(g) + 1/3 Si3H8(g) → NiSi(s) + 2 CpH(g) + 1/3 H2(g)", "electronic energy, and free energy at 200, 300 and 400 °C with each gas at 1 bar, in eV": {"rev-vdW-DF2": [-2.18, -2.64, -2.75, -2.86], "r²SCAN+rVV10": [-1.75, -2.21, -2.32, -2.43], "optB88-vdW": [-2.02, -2.48, -2.59, -2.7], "RPBE": [-1.95, -2.42, -2.53, -2.64]}, "agreement": "The functionals agree on the sign at 300 °C, where they differ by up to 0.43 eV, or 17% of its mean size.", "by_other_methods": {"about": "Enthalpy at 298 K, partly from measurement. The gases and the solid's free atoms are in each method, in Gaussians, with rev-vdW-DF2's vibrations. The atoms condense by their elements' measured enthalpies of sublimation (CRC Handbook, 2000), and a compound forms from its elements in rev-vdW-DF2. It has no spin–orbit coupling, whose lowering of a heavy atom would put deposition further downhill. No rate or simulation uses it. Against the tabulated enthalpies of 12 reductions of gaseous halides and oxides by H₂, the mean absolute error was 0.46 eV (20% of the mean size) in ωB97M-V, 0.55 (23%) in ωB97M(2) and 0.35 (15%) in CCSD(T). So ωB97M-V missed our pass mark (0.5 eV and 15%). On the 26 reactions by which the slabs' methods were checked, the mean absolute error was 0.72 eV (21% of the mean size) in ωB97M-V, 0.85 (25%) in ωB97M(2) and 0.32 (9.4%) in CCSD(T). On the 3 that burn ligands, the mean absolute error was 1.68 eV (2.7% of the mean size) in ωB97M-V, 1.68 (2.7%) in ωB97M(2) and 0.32 (2.1%) in CCSD(T) (on the 1 that gave a value). No scored case had Rh or Ir. The double hybrid ωB97M(2) can break down on Ni and Co complexes: it gives 4.0 eV for Ni(CO)4 → Ni + 4 CO, over twice CCSD(T)'s 1.9. No scored case had Co.", "enthalpy_at_25_°C_eV": {"CCSD(T)": -1.51, "ωB97M-V": -2.05, "ωB97M(2)": -1.14}}}, "doses": [{"dose": "NiCp2", "sum": "NiCp2(g) + Si* + 2 H* → NiSi(s) + 2 CpH(g)", "steps": [{"step": "NiCp2(g) → NiCp2*", "rev-vdW-DF2": [-1.91, 0.0, 3.8, 3.7, 3.7], "r²SCAN+rVV10": [-1.77, 0.0, 3.8, 3.7, 3.7], "optB88-vdW": [-1.91, 0.0, 3.8, 3.7, 3.7], "RPBE": [-0.67, 0.0, 3.8, 3.3, 2.6]}, {"step": "NiCp2* → Ni(Cp)* + (Cp)*", "rev-vdW-DF2": [-2.66, 1.35, -0.8, 1.7, 3.4], "r²SCAN+rVV10": [-2.93, 1.48, -2.2, 0.5, 2.4], "optB88-vdW": [-2.57, 1.35, -0.7, 1.7, 3.4], "RPBE": [-1.98, 1.57, -3.1, -0.3, 1.7], "bonds_at_the_saddle": "Ni–C 2.01 Å", "log10_prefactor": 13.5}, {"step": "Ni(Cp)* → Ni* + (Cp)*", "rev-vdW-DF2": [-0.29, 1.06, 1.6, 3.6, 4.9], "r²SCAN+rVV10": [-0.38, 1.1, 1.3, 3.3, 4.7], "optB88-vdW": [-0.23, 1.04, 1.9, 3.8, 5.2], "RPBE": [-0.02, 1.24, -0.3, 2.0, 3.6], "bonds_at_the_saddle": "Ni–C 2.95 Å", "log10_prefactor": 12.9}, {"step": "(Cp)* + H* → CpH*", "times": "2", "rev-vdW-DF2": [0.35, 1.22, 0.4, 2.6, 4.1], "r²SCAN+rVV10": [0.45, 1.38, -1.3, 1.2, 3.0], "optB88-vdW": [0.37, 1.24, 0.2, 2.4, 4.0], "RPBE": [0.32, 1.19, 0.7, 2.9, 4.4], "bonds_at_the_saddle": "C–H 1.46 Å", "log10_prefactor": 13.3}, {"step": "CpH* → CpH(g)", "times": "2", "rev-vdW-DF2": [1.98, 1.98, -1.5, 2.1, 4.6], "r²SCAN+rVV10": [2.3, 2.3, -4.9, -0.7, 2.2], "optB88-vdW": [1.89, 1.89, -0.5, 2.9, 5.2], "RPBE": [0.78, 0.78, 11.3, 12.7, 13.1], "log10_prefactor": 19.5}, {"step": "Ni* → Ni(s)", "reaction_energy_eV": {"rev-vdW-DF2": 0.51, "r²SCAN+rVV10": 0.51, "optB88-vdW": 0.49, "RPBE": 0.59}}, {"step": "Ni(s) + Si* → NiSi(s)", "reaction_energy_eV": {"rev-vdW-DF2": -0.52, "r²SCAN+rVV10": -0.36, "optB88-vdW": -0.51, "RPBE": -0.45}}]}, {"dose": "Si3H8", "sum": "1/3 Si3H8(g) → 1/3 H2(g) + Si* + 2 H*", "steps": [{"step": "Si3H8(g) → Si3H8*", "times": "1/3", "rev-vdW-DF2": [-0.6, 0.0, 4.9, 4.9, 4.8], "r²SCAN+rVV10": [-0.63, 0.0, 4.9, 4.9, 4.8], "optB88-vdW": [-0.67, 0.0, 4.9, 4.9, 4.8], "RPBE": [0.28, 0.28, -2.0, -1.3, -0.8]}, {"step": "Si3H8* → SiH3SiHSiH3* + H*", "times": "1/3", "note": "Its lowest proposed path had no saddle. Any further barrier is the height of a pose on that path over the lowest one.", "rev-vdW-DF2": [-1.34, 0.0, 13.0, 13.1, 13.1], "r²SCAN+rVV10": [-1.53, 0.0, 13.0, 13.1, 13.1], "optB88-vdW": [-1.34, 0.0, 13.0, 13.1, 13.1], "RPBE": [-1.32, 0.0, 13.0, 13.1, 13.1], "log10_prefactor": 13.1}, {"step": "SiH3SiHSiH3* → SiH3SiH* + SiH3*", "times": "1/3", "rev-vdW-DF2": [-0.57, 0.48, 7.6, 8.5, 9.1], "r²SCAN+rVV10": [-0.66, 0.5, 7.4, 8.3, 9.0], "optB88-vdW": [-0.52, 0.57, 6.6, 7.7, 8.4], "RPBE": [-0.53, 0.72, 5.1, 6.4, 7.3], "bonds_at_the_saddle": "Si–Si 3.07 Å", "log10_prefactor": 12.7}, {"step": "SiH3SiH* → SiH3* + SiH*", "times": "1/3", "rev-vdW-DF2": [-1.04, 0.27, 9.8, 10.2, 10.6], "r²SCAN+rVV10": [-1.26, 0.15, 11.1, 11.3, 11.5], "optB88-vdW": [-0.92, 0.38, 8.6, 9.3, 9.7], "RPBE": [-0.97, 0.39, 8.5, 9.2, 9.7], "bonds_at_the_saddle": "Si–Si 2.51 Å", "log10_prefactor": 12.6}, {"step": "SiH3* → SiH2* + H*", "times": "2/3", "rev-vdW-DF2": [-0.44, 0.41, 8.4, 9.1, 9.5], "r²SCAN+rVV10": [-0.56, 0.31, 9.4, 9.9, 10.3], "optB88-vdW": [-0.39, 0.54, 7.0, 7.9, 8.6], "RPBE": [-0.4, 0.5, 7.4, 8.2, 8.8], "bonds_at_the_saddle": "Si–H 2.18 Å", "log10_prefactor": 12.6}, {"step": "SiH2* → SiH* + H*", "times": "2/3", "rev-vdW-DF2": [-0.92, 0.3, 9.6, 10.0, 10.4], "r²SCAN+rVV10": [-1.16, 0.25, 10.1, 10.5, 10.8], "optB88-vdW": [-0.81, 0.41, 8.3, 9.0, 9.5], "RPBE": [-0.87, 0.34, 9.1, 9.6, 10.0], "bonds_at_the_saddle": "Si–H 1.81 Å", "log10_prefactor": 12.7}, {"step": "SiH* → Si* + H*", "rev-vdW-DF2": [-0.28, 0.56, 7.5, 8.5, 9.2], "r²SCAN+rVV10": [-0.32, 0.56, 7.5, 8.5, 9.2], "optB88-vdW": [-0.27, 0.62, 6.9, 8.0, 8.8], "RPBE": [-0.26, 0.6, 7.1, 8.2, 8.9], "bonds_at_the_saddle": "Si–H 2.02 Å", "log10_prefactor": 13.5}, {"step": "2 H* → H2*", "times": "1/3", "rev-vdW-DF2": [1.15, 1.33, -0.4, 2.0, 3.7], "r²SCAN+rVV10": [1.43, 1.52, -2.3, 0.4, 2.3], "optB88-vdW": [1.15, 1.39, -1.0, 1.5, 3.2], "RPBE": [1.08, 1.35, -0.6, 1.8, 3.5], "bonds_at_the_saddle": "H–H 0.88 Å", "log10_prefactor": 13.7}, {"step": "H2* → H2(g)", "times": "1/3", "rev-vdW-DF2": [0.07, 0.07, 10.9, 10.9, 10.8], "r²SCAN+rVV10": [0.06, 0.06, 11.0, 11.0, 10.9], "optB88-vdW": [0.08, 0.08, 10.7, 10.7, 10.7], "RPBE": [-0.02, 0.0, 11.8, 11.6, 11.4], "log10_prefactor": 11.5}]}]}, "competing_reactions": {"fastest_steps_of_each_reactant_and_ligand": {"NiCp2*": [{"step": "NiCp2* → Ni(cyclo[CCHCHCHCH])(Cp)* + H*", "rev-vdW-DF2": [-1.8, 0.97, 4.0, 5.6, 6.7], "r²SCAN+rVV10": [-1.97, 0.92, 4.6, 6.1, 7.1], "optB88-vdW": [-1.86, 0.99, 3.8, 5.4, 6.6], "RPBE": [-1.19, 1.13, 2.3, 4.2, 5.5], "bonds_at_the_saddle": "C–H 1.59 Å", "log10_prefactor": 14.1}, {"step": "NiCp2* → NiCp2(g)", "rev-vdW-DF2": [1.91, 1.91, -0.8, 2.6, 5.0], "r²SCAN+rVV10": [1.77, 1.77, 0.7, 3.8, 6.0], "optB88-vdW": [1.91, 1.91, -0.8, 2.6, 5.0], "RPBE": [0.67, 0.67, 12.4, 13.1, 13.1], "log10_prefactor": 19.4}, {"step": "NiCp2* → Ni(Cp)* + (Cp)*", "values": "as above"}], "Si3H8*": [{"step": "Si3H8* → SiH3SiHSiH3* + H*", "values": "as above"}, {"step": "Si3H8* → SiH3SiH2SiH2* + H*", "rev-vdW-DF2": [-1.22, 0.0, 12.4, 12.3, 12.2], "r²SCAN+rVV10": [-1.47, 0.0, 13.0, 13.1, 13.1], "optB88-vdW": [-1.14, 0.15, 10.6, 10.8, 10.9], "RPBE": [-1.12, 0.1, 11.1, 11.2, 11.3], "bonds_at_the_saddle": "Si–H 1.88 Å", "log10_prefactor": 12.3}, {"step": "Si3H8* → Si3H8(g)", "rev-vdW-DF2": [0.6, 0.6, 10.6, 11.6, 12.2], "r²SCAN+rVV10": [0.63, 0.63, 10.2, 11.3, 12.0], "optB88-vdW": [0.67, 0.67, 9.8, 10.9, 11.7], "RPBE": [-0.28, 0.0, 13.0, 13.1, 13.1], "log10_prefactor": 16.8}], "(Cp)*": [{"step": "(Cp)* → cyclo[CCHCHCHCH]* + H*", "rev-vdW-DF2": [0.35, 1.64, -2.6, 0.2, 2.2], "r²SCAN+rVV10": [0.31, 1.68, -3.1, -0.1, 1.9], "optB88-vdW": [0.28, 1.65, -2.8, 0.1, 2.1], "RPBE": [0.14, 1.78, -4.1, -1.0, 1.1], "bonds_at_the_saddle": "C–H 1.87 Å", "log10_prefactor": 14.6}, {"step": "(Cp)* → CHCHCHCHCH*", "rev-vdW-DF2": [0.45, 1.62, -3.4, -0.5, 1.6], "r²SCAN+rVV10": [0.36, 1.63, -3.6, -0.6, 1.5], "optB88-vdW": [0.39, 1.65, -3.7, -0.7, 1.4], "RPBE": [0.47, 1.68, -4.0, -1.0, 1.1], "bonds_at_the_saddle": "C–C 2.28 Å", "log10_prefactor": 13.8}]}, "the_precursor_alone": {"about": "One dose and purge of the precursor on the clean face at 400 °C, in rev-vdW-DF2's simulation.", "gases_given_off_less_taken_up_per_nm2": {"NiCp2(g)": -2.2, "H2(g)": 1.7, "CpH(g)": 1.7, "C2H2(g)": 0.086}, "left_on_each_nm2": {"cyclo[CCCHCHCH]*": 2.6, "Si*": 2.6, "Ni*": 1.4, "CHCHCH*": 0.075}, "one_of_its_routes": "NiCp2(g) → Ni* + CpH(g) + cyclo[CCCHCHCH]* + 1/2 H2(g)", "steps": [{"step": "NiCp2(g) → NiCp2*", "values": "as above"}, {"step": "NiCp2* → Ni(cyclo[CCHCHCHCH])(Cp)* + H*", "values": "as above"}, {"step": "Ni(cyclo[CCHCHCHCH])(Cp)* → Ni(Cp)* + cyclo[CCHCHCHCH]*", "rev-vdW-DF2": [-0.51, 0.06, 11.9, 12.0, 12.1], "r²SCAN+rVV10": [-0.65, 0.07, 11.8, 11.9, 12.0], "optB88-vdW": [-0.42, 0.02, 12.3, 12.4, 12.4], "RPBE": [-0.65, 0.0, 12.7, 12.6, 12.6], "bonds_at_the_saddle": "Ni–C 2.81 Å", "log10_prefactor": 12.5}, {"step": "Ni(Cp)* → Ni* + (Cp)*", "values": "as above"}, {"step": "cyclo[CCHCHCHCH]* → cyclo[CCCHCHCH]* + H*", "rev-vdW-DF2": [-0.51, 0.87, 5.7, 7.0, 7.9], "r²SCAN+rVV10": [-0.6, 0.93, 5.0, 6.5, 7.5], "optB88-vdW": [-0.53, 0.92, 5.1, 6.6, 7.6], "RPBE": [-0.54, 0.88, 5.5, 6.8, 7.8], "bonds_at_the_saddle": "C–H 1.49 Å", "log10_prefactor": 14.6}, {"step": "(Cp)* + H* → CpH*", "values": "as above"}, {"step": "CpH* → CpH(g)", "values": "as above"}, {"step": "2 H* → H2*", "times": "1/2", "values": "as above"}, {"step": "H2* → H2(g)", "times": "1/2", "values": "as above"}]}, "by_thermodynamics": {"about": "Each reactant's most favourable overall reaction by itself or with the film, whatever its rate, among the calculated solids and this network's gases, by rev-vdW-DF2's free energy at 300 °C.", "NiCp2": {"reaction": "21 NiSi(s) + NiCp2(g) → 11 Ni2Si(s) + 10 SiC(s) + 5 H2(g)", "electronic energy, and free energy at 200, 300 and 400 °C with each gas at 1 bar, in eV": {"rev-vdW-DF2": [-5.18, -7.86, -8.22, -8.56], "r²SCAN+rVV10": [-6.18, -8.87, -9.23, -9.57], "optB88-vdW": [-5.91, -8.59, -8.95, -9.29], "RPBE": [-2.12, -4.8, -5.16, -5.5]}, "agreement": "The functionals agree on the sign at 300 °C, where they differ by up to 4.07 eV, or 52% of its mean size."}, "Si3H8": {"reaction": "3 NiSi(s) + Si3H8(g) → 3 NiSi2(s) + 4 H2(g)", "electronic energy, and free energy at 200, 300 and 400 °C with each gas at 1 bar, in eV": {"rev-vdW-DF2": [-0.84, -2.31, -2.58, -2.85], "r²SCAN+rVV10": [-1.04, -2.51, -2.78, -3.06], "optB88-vdW": [-0.44, -1.91, -2.18, -2.46], "RPBE": [-0.26, -1.73, -2.0, -2.28]}, "agreement": "The functionals agree on the sign at 300 °C, where they differ by up to 0.78 eV, or 33% of its mean size."}}, "decomposition_in_the_gas": {"method": "Single points in Gaussian bases in our DFT code, on PBE0-D3(BJ) structures, for the single steps that a search with the learned potential OrbMol-v2 found likeliest. Saddles have transition-state theory's rates, and bonds that break without one a ceiling, from rejoining at every collision. The rates are for 10 Pa of the vapour in 100 Pa of N2, and are forward ones alone, so less is lost where the products rejoin. Surfaces, chains and routes of several steps aren't counted, and can be far faster. Against 5 measured rates of silanes' and aluminium alkyls' eliminations at high pressure, the rates were off by a mean factor of 18.1 in ωB97M-V, 19.8 in PBE0-D3(BJ) and 86.0 in r²SCAN-D4. As free-energy barriers, in ωB97M-V, 8 differences between them of over 0.2 eV (0.68 on average) were 29% off, and 100% had the right sign. So ωB97M-V missed our pass mark (tenfold, with differences under 50% off and 85% right in sign). No transition metal's rate was checked, nor the slowing at low pressure. These rates aren't in the simulation.", "NiCp2": {"fastest_at_400_°C": "NiCp2 → NiCp + Cp", "doubts": ["Some of these results are doubtful; see the notes after them."], "log10 of a ceiling on the calculated channels' forward rate per second at 200, 300 and 400 °C": {"ωB97M-V": [-16.3, -10.0, -5.5], "PBE0-D3(BJ)": [-17.3, -10.8, -6.2], "r²SCAN-D4": [-20.6, -13.5, -8.5], "ωB97M(2)": [-19.8, -12.8, -7.9], "CCSD(T)": [-20.6, -13.5, -8.5]}, "notes_on_the_results": {"doubts": ["ωB97M-V's energy of NiCp2 → NiCp + Cp is 38 kJ/mol below CCSD(T)'s 390 (both electronic), so the main value is unsure."]}}, "Si3H8": {"fastest_at_400_°C": "Si3H8 → SiH3SiH + SiH4", "log10 of a ceiling on the calculated channels' forward rate per second at 200, 300 and 400 °C": {"ωB97M-V": [-6.4, -2.3, 0.6], "PBE0-D3(BJ)": [-8.8, -4.2, -1.2], "r²SCAN-D4": [-8.9, -4.2, -1.1], "ωB97M(2)": [-6.9, -2.7, 0.2], "CCSD(T)": [-7.0, -2.7, 0.2]}}}}, "simulated_growth": {"about": "Simulated every 25 °C. Growth is the metal's atoms a nm² in the last cycle, and counts from 0.15. It's unlimited, as in chemical vapour deposition, if it's over 30 or if a dose of the precursor by itself still deposits over a quarter as much after 200 to 1,900 s of it, on the shared steps, which lack any traps or routes that this cycle's add. That deposit may then still be changing, by tenfold or more. What one reactant deposits otherwise is named at about that share, and etching is a net loss of the metal. Such rates assume an endless supply of gas. Self-limited growth needn't be saturated, since the cycle may clear the residues that stop a reactant by itself. A window is where growth is self-limited, the metal's share of the deposit is within 9 at.% of the film's, the precursor doesn't go on depositing with its residues, and no foreign solid is named. One is named only if it's favoured at the end of every dose (in unlimited growth, of the precursor's), among the elements and the incomplete set of compounds, nearly all binary, that were calculated. The face also has to hold over one atom a nm² of each of its foreign elements, even if only in whole ligands, so a solid may be favoured within a window too. Of several, the one that gains most for each of its atoms is named, though another may be more stable. All four functionals put every checked deposition from a halide, a carbonyl or RuO4 too far uphill, by about half of its enthalpy's mean size, so a lack of growth, or etching, may be false even where they agree.", "doubt": "The precursor's carbon has no sink in the model's main runs, so any that stays shuts the face, and limits the growth by assumption. A lack of deposition by the precursor alone, or a window's upper end, is therefore no sign that it's stable. In the other limit, if its carbon can also become graphite with no barrier, which may be too easy, the precursor alone first goes on depositing at 525 °C in rev-vdW-DF2. Only bare C atoms and chains become graphite, so any other fragments can jam the face, and delay that by over 100 K.", "rev-vdW-DF2": {"outcomes": {"50 to 100 °C": "no growth of NiSi", "125 to 225 °C": "no growth of NiSi, with solid SiC favoured", "250 to 650 °C": "no growth of NiSi, with solid C favoured"}, "°C": [100, 150, 200, 250, 300, 350, 400], "Ni in a cycle": [0, 0, 0, 0, 0, 0, 0], "Si in a cycle": [0.0096, 0, 0, 0, 0, 0, 0], "Ni from the precursor alone, with no sink for its carbon": [0, 0, 0, 0, 0, 0, 0], "Ni from the precursor alone, if its residues can form solids, and its carbon graphite, with no barrier": [0, 0, 0, 0, 0, 0, 0], "still_changing_in_the_last_cycle": "100 to 125 °C", "C left in broken ligands by its first dose": [7.5, 24, 26, 24, 18, 14, 13], "at_400_°C_where_the_cycles_give_no_growth": {"left_on_each_nm2": {"Si*": 13, "cyclo[CCCHCHCH]*": 2.6}, "most_limiting_step": "None was found within a few cycles, but making CHCHCH* → C2H2* + CH* ten times faster both ways helps later. Over the last 20 of 200 more cycles the mean growth is 3.2e-05 with that haste, and 1.5e-05 without. No other step was followed so long."}}, "r²SCAN+rVV10": {"outcomes": {"50 to 125 °C": "no growth of NiSi", "150 to 650 °C": "no growth of NiSi, with solid SiC favoured"}, "°C": [100, 150, 200, 250, 300, 350, 400], "Ni in a cycle": [0, 0, 0, 0, 0, 0, 0], "Si in a cycle": [0, 0, 0, 0, 0, 0, 0], "Ni from the precursor alone, with no sink for its carbon": [0.013, 0, 0, 0, 0, 0, 0], "Ni from the precursor alone, if its residues can form solids, and its carbon graphite, with no barrier": [0.013, 0, 0, 0, 0, 0, 0], "still_changing_in_the_last_cycle": "75 °C", "C left in broken ligands by its first dose": [6.9, 17, 24, 21, 17, 13, 13], "at_400_°C_where_the_cycles_give_no_growth": {"left_on_each_nm2": {"Si*": 13, "cyclo[CCCHCHCH]*": 2.5, "C2*": 0.12}, "most_limiting_step": "CHCHCH* → C2H2* + CH*, in the dose and purge of Si3H8. Its barrier on the bare face is 1.60 eV. Made ten times faster both ways, it raises the growth a few cycles later from 7.8e-05 to 0.00018, the most of 18 tried that pile up no residue. Over the last 20 of 200 more cycles the mean growth is 0.00016 with that haste, and 4.5e-05 without."}}, "optB88-vdW": {"outcomes": {"50 to 100 °C": "no growth of NiSi", "125 to 300 °C": "no growth of NiSi, with solid SiC favoured", "325 °C": "no growth of NiSi, with solid C favoured", "350 to 400 °C": "no growth of NiSi, with solid SiC favoured", "425 to 650 °C": "no growth of NiSi, with solid C favoured"}, "°C": [100, 150, 200, 250, 300, 350, 400], "Ni in a cycle": [0, 0, 0, 0, 0, 0, 0], "Si in a cycle": [0, 0, 0, 0, 0, 0, 0], "Ni from the precursor alone, with no sink for its carbon": [0, 0, 0, 0, 0, 0, 0], "Ni from the precursor alone, if its residues can form solids, and its carbon graphite, with no barrier": [0, 0, 0, 0, 0, 0, 0], "still_changing_in_the_last_cycle": "50, 100 and 650 °C", "C left in broken ligands by its first dose": [8.6, 26, 26, 24, 19, 14, 13], "at_400_°C_where_the_cycles_give_no_growth": {"left_on_each_nm2": {"Si*": 13, "cyclo[CCCHCHCH]*": 2.6}, "most_limiting_step": "None was found within a few cycles, but making CHCHCH* → C2H2* + CH* ten times faster both ways helps later. Over the last 20 of 200 more cycles the mean growth is 4.2e-05 with that haste, and 2.2e-05 without. No other step was followed so long."}}, "RPBE": {"outcomes": {"50 to 650 °C": "no growth of NiSi"}, "°C": [100, 150, 200, 250, 300, 350, 400], "Ni in a cycle": [0, 0, 0, 0, 0, 0, 0], "Si in a cycle": [0, 0.021, 0, 0, 0, 0, 0], "Ni from the precursor alone, with no sink for its carbon": [0, 0, 0, 0, 0, 0, 0], "Ni from the precursor alone, if its residues can form solids, and its carbon graphite, with no barrier": [0, 0, 0, 0, 0, 0, 0], "still_changing_in_the_last_cycle": "100 °C", "C left in broken ligands by its first dose": [0, 0, 0, 0, 0, 0, 0], "at_400_°C_where_the_cycles_give_no_growth": {"left_on_each_nm2": {"Si*": 13}, "most_limiting_step": "NiCp2* → Ni(cyclo[CCHCHCHCH])(Cp)* + H*, in the dose and purge of NiCp2. Its barrier on the bare face is 1.13 eV. Made ten times faster both ways, it raises the growth a few cycles later from 0.00028 to 0.0028, the most of 17 tried that pile up no residue. Over the last 20 of 200 more cycles the mean growth is 0.00071 with that haste, and 0.00027 without."}}, "rev-vdW-DF2, if every adsorbate crowds every other": {"50 to 125 °C": "no growth of NiSi", "150 to 250 °C": "no growth of NiSi, with solid SiC favoured", "275 to 475 °C": "no growth of NiSi, with solid C favoured", "500 to 600 °C": "no growth of NiSi", "625 to 650 °C": "no growth of NiSi; the precursor by itself deposits more if its residues can form Ni3C (which is unstable to its elements at 300 °C, and so stands for an impure film)"}}, "one_simulated_cycle": {"about": "Cycle 100 of rev-vdW-DF2's simulation at 400 °C, on each nm². Only the largest amounts are given.", "doses": [{"dose": "NiCp2", "gases_given_off_less_taken_up": {}, "left_after_its_purge": {"Si*": 13, "cyclo[CCCHCHCH]*": 2.6}, "change_in_solids": {}}, {"dose": "Si3H8", "gases_given_off_less_taken_up": {}, "left_after_its_purge": {"Si*": 13, "cyclo[CCCHCHCH]*": 2.6}, "change_in_solids": {}}]}, "simulated_window_up_to_400_°C": {"rev-vdW-DF2": "none", "r²SCAN+rVV10": "none", "optB88-vdW": "none", "RPBE": "none", "agreement": "No functional has one.", "rev-vdW-DF2, if every adsorbate crowds every other": "none"}}